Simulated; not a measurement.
{"material": "amorphous Si₅₆Mg₃₅K₉ oxide", "family": "silicate glasses and oxynitrides", "design": {"base": "Si", "second": "Mg", "second_percent": 35, "third": "K", "third_percent": 9, "fourth": null, "fourth_percent": 0, "nitrogen": 0}, "nominal_atomic_percent": {"K": 3.58, "Mg": 13.92, "O": 60.24, "Si": 22.27}, "method": "One cell of this glass, which learned potentials quenched from the melt and DFT then relaxed. One cell's values scatter about the glass's. Springs kept the hot anions from pairing. So fast a quench leaves more disorder than a real glass has, and the composition may really crystallise or unmix. VASP then calculated the cells in r²SCAN+rVV10 at one k-point, without spin. A cell counts as relaxed if no force is over 0.15 eV/Å. A learned potential proposes how the ions follow a strain or a field, and directions in which it slides are pinned. That can leave one cell's modulus a fifth too high. The moduli are Voigt's averages, an upper bound. Neighbours are counted within 1.32 times the cation's usual distance to its three nearest anions, and their means are over the cations. The mean bond length averages each kind of bond's median. The formation energy is from the elements' crystals and molecules, whose runs had their own cutoff and k-meshes, with no correction. The electrons' responses are plain r²SCAN's. The spectrum is of independent electrons on a finer mesh, with the empty bands raised by HSE06's shift. Tauc's line is fitted where α is 30,000 to 200,000 per cm, and no gap is given where it ends well below the cells' lowest transitions. The index is at 633 nm, from ε∞ in a finite field, with that spectrum's dispersion.", "check_against_measurements": {"summary": "Against measurements on dense films and bulk glasses of oxides and oxynitrides, this method's mean error, and its root-mean-square error in a change, were: density 1% low and 5% (45 cases); Young's modulus 18% low and 21% (29 cases); index 1% high and 3% (34 cases); dielectric constant κ 3% low and 37% (76 cases); Tauc gap 13% low and 23% (31 cases, and 1 with no value). Over amorphous materials of all sorts, they were 1% high and 2% for 50 bond lengths, and 1% high and 13% for 53 coordination numbers. No formation energy or thermal conductivity was compared.", "properties": {"density": {"bar": "met", "least_change_taken_as_resolved": "12%"}, "Young's modulus": {"bar": "missed, with an error in a change of 21% (23% among films), against a bar of 11% and 64% for predicting no change", "least_change_taken_as_resolved": "26%"}, "refractive index": {"bar": "missed, with an error in a change of 4.1% among films, against a bar of 3.5% and 19% for predicting no change", "least_change_taken_as_resolved": "7%"}, "dielectric constant κ": {"bar": "missed, with an error in a change of 37% (45% among films), against a bar of 15% and 90% for predicting no change", "least_change_taken_as_resolved": "57%"}, "Tauc gap": {"bar": "missed, with an error in a change of 23%, against a bar of 9% and 39% for predicting no change", "least_change_taken_as_resolved": "26%"}, "mean bond length": {"bar": "missed, with an error in a change of 2.7% among films, against a bar of 2% and 22% for predicting no change", "least_change_taken_as_resolved": "4%"}, "mean coordination number": {"bar": "missed, with an error in a change of 13% (15% among films), against a bar of 10% and 69% for predicting no change", "least_change_taken_as_resolved": "17%"}}}, "atoms_in_the_cell": {"K": 4, "Mg": 14, "O": 62, "Si": 23}, "density_g_per_cm3": 2.569, "youngs_modulus_gpa": 75.249, "mean_coordination": 4.561, "mean_bond_length_angstrom": 1.938, "formation_energy_ev_per_atom": -2.961, "static_dielectric_constant": 6.376, "refractive_index": 1.542, "tauc_gap_ev": 6.047, "bulk_modulus_gpa": 52.295, "shear_modulus_gpa": 29.857, "electronic_dielectric_constant": 2.346, "hse06_gap_between_levels_at_gamma_ev": 5.307, "failures": [], "structure_from_the_learned_potential": {"cubic_cell_side_angstrom": 11.261, "positions_angstrom": {"K": [[8.063, 8.927, 7.078], [7.424, 4.782, 0.23], [5.597, 2.163, 2.365], [1.18, 4.843, 8.531]], "Mg": [[8.734, 1.1, 1.9], [8.583, 8.57, 1.528], [1.346, 9.35, 7.039], [1.703, 11.209, 10.042], [4.072, 2.674, 10.207], [1.253, 8.708, 3.62], [3.916, 3.729, 6.37], [2.777, 10.321, 1.539], [2.464, 0.513, 5.163], [10.195, 6.083, 1.653], [4.238, 8.535, 7.842], [6.008, 4.636, 4.704], [5.306, 10.001, 10.642], [11.089, 11.167, 1.333]], "O": [[3.582, 2.369, 0.82], [3.094, 1.075, 9.271], [11.225, 2.694, 4.89], [1.139, 3.265, 0.743], [5.957, 2.505, 9.86], [4.55, 1.424, 7.13], [1.685, 0.564, 0.755], [4.934, 5.887, 0.34], [2.594, 10.974, 6.947], [8.947, 10.536, 0.888], [5.803, 7.563, 7.394], [10.164, 7.788, 0.579], [9.372, 6.891, 5.308], [2.671, 10.22, 3.687], [9.213, 8.92, 3.63], [10.939, 0.468, 9.269], [5.951, 5.744, 9.231], [6.869, 0.076, 10.438], [5.179, 7.419, 2.485], [7.652, 2.114, 0.606], [1.821, 2.006, 2.978], [9.102, 10.882, 5.403], [10.587, 2.306, 7.51], [9.962, 4.531, 6.401], [9.998, 4.425, 0.805], [7.856, 4.9, 4.804], [4.597, 6.703, 4.933], [5.517, 4.904, 6.722], [1.478, 7.595, 10.948], [10.893, 9.359, 7.963], [7.057, 8.986, 0.061], [10.43, 11.188, 3.135], [5.471, 4.821, 2.781], [2.767, 5.315, 6.321], [3.497, 9.38, 11.214], [7.723, 1.037, 3.507], [8.902, 9.945, 9.547], [6.769, 0.63, 5.929], [8.557, 1.761, 9.327], [7.026, 7.659, 4.464], [8.777, 2.238, 5.647], [3.056, 5.867, 2.125], [1.489, 4.499, 3.751], [2.136, 7.021, 4.33], [4.72, 10.325, 8.581], [10.81, 3.014, 9.982], [4.633, 10.756, 2.113], [10.361, 1.708, 1.003], [4.442, 0.468, 4.673], [2.467, 2.511, 5.423], [7.885, 5.944, 7.328], [5.312, 2.849, 5.115], [8.584, 6.788, 2.522], [0.198, 9.569, 5.033], [5.077, 9.264, 4.395], [2.815, 8.022, 6.58], [3.592, 4.526, 9.67], [0.532, 6.687, 2.497], [3.773, 7.251, 9.595], [2.208, 9.305, 9.007], [0.946, 9.312, 1.696], [0.087, 9.823, 10.677]], "Si": [[4.311, 10.455, 3.632], [8.707, 5.504, 5.976], [1.45, 2.983, 4.27], [3.742, 0.256, 8.011], [8.116, 0.893, 5.026], [5.473, 7.746, 4.046], [7.229, 1.738, 10.377], [2.112, 2.096, 1.321], [4.523, 5.766, 10.018], [3.095, 6.719, 5.671], [10.803, 3.124, 0.394], [4.679, 5.918, 1.958], [2.718, 8.368, 10.205], [7.99, 10.215, 10.877], [10.141, 2.944, 6.074], [5.365, 1.381, 5.708], [10.135, 1.911, 9.016], [8.566, 7.422, 3.999], [0.327, 8.479, 0.433], [1.788, 5.938, 3.108], [6.236, 6.032, 7.611], [10.484, 10.119, 9.258], [10.124, 10.18, 4.325]]}}, "structure_relaxed_by_dft": {"cubic_cell_side_angstrom": 11.133, "positions_angstrom": {"K": [[7.271, 9.567, 7.152], [7.422, 4.674, 0.074], [5.589, 2.215, 2.249], [1.165, 5.039, 8.677]], "Mg": [[8.68, 1.064, 1.829], [8.694, 8.472, 1.715], [1.27, 9.296, 6.825], [1.652, 11.073, 9.789], [4.036, 2.545, 10.034], [1.132, 8.598, 3.546], [3.863, 3.687, 6.289], [2.713, 10.182, 1.506], [2.174, 0.527, 4.975], [10.115, 5.968, 1.636], [4.193, 8.531, 7.78], [6.079, 4.657, 4.682], [5.326, 8.91, 1.036], [10.957, 10.978, 1.258]], "O": [[3.596, 2.278, 0.796], [3.032, 1.083, 9.064], [10.985, 2.637, 4.687], [1.183, 3.199, 0.475], [5.885, 2.371, 9.668], [4.323, 1.692, 6.905], [1.688, 0.503, 0.639], [4.952, 5.97, 0.363], [2.318, 11.009, 6.786], [8.932, 10.379, 0.886], [5.725, 7.456, 7.303], [10.044, 7.615, 0.535], [9.454, 7.017, 5.503], [2.573, 10.119, 3.577], [9.215, 8.771, 3.684], [10.753, 0.336, 9.067], [5.934, 5.638, 9.17], [6.789, 11.052, 10.383], [5.146, 7.477, 2.507], [7.622, 2.054, 0.51], [1.707, 1.995, 2.812], [8.974, 10.882, 5.364], [10.351, 2.105, 7.252], [9.897, 4.482, 6.325], [9.939, 4.363, 0.708], [7.869, 5.419, 4.771], [4.554, 6.587, 4.882], [5.57, 4.809, 6.643], [1.452, 7.409, 10.743], [10.835, 9.049, 7.901], [7.126, 8.697, 0.41], [10.307, 11.096, 3.09], [5.646, 4.89, 2.754], [2.732, 5.265, 6.32], [3.544, 8.878, 0.291], [7.564, 0.963, 3.372], [8.759, 9.601, 9.49], [6.598, 0.709, 5.811], [8.379, 1.551, 9.071], [6.991, 7.799, 4.446], [8.51, 2.404, 5.405], [3.131, 5.752, 2.185], [1.319, 4.494, 3.615], [2.104, 6.963, 4.302], [4.72, 10.373, 7.778], [10.583, 2.917, 9.712], [4.691, 10.399, 2.167], [10.305, 1.66, 0.93], [4.271, 0.554, 4.548], [2.367, 2.534, 5.239], [7.888, 5.852, 7.438], [5.262, 2.919, 4.873], [8.608, 6.664, 2.613], [0.26, 9.617, 5.012], [4.884, 9.173, 4.568], [2.77, 7.98, 6.533], [3.576, 4.429, 9.658], [0.603, 6.704, 2.379], [3.747, 7.1, 9.435], [2.429, 9.303, 9.067], [0.91, 9.195, 1.644], [0.101, 9.645, 10.527]], "Si": [[4.196, 10.319, 3.685], [8.772, 5.639, 6.105], [1.343, 2.971, 4.1], [3.607, 0.377, 7.705], [7.945, 0.953, 4.9], [5.433, 7.725, 4.142], [7.119, 1.554, 10.205], [2.086, 2.044, 1.181], [4.502, 5.681, 9.928], [3.05, 6.663, 5.657], [10.692, 3.049, 0.243], [4.73, 5.902, 1.973], [2.78, 8.199, 10.177], [7.881, 9.957, 10.839], [9.953, 2.907, 5.905], [5.211, 1.485, 5.543], [9.943, 1.757, 8.782], [8.494, 7.186, 4.14], [0.332, 8.303, 0.395], [1.795, 5.909, 3.059], [6.22, 5.956, 7.572], [10.323, 9.841, 9.14], [9.994, 10.114, 4.313]]}}, "run_times": ["melt and quench on the learned potential PET-MAD-S 1.6 (with VASP's single points, to correct its pressure), 6 runs (97 to 103 atoms): 6,988 to 8,361 s each on 4 vCPUs (AMD EPYC).", "r²SCAN+rVV10 relaxation in VASP, 6 runs (97 to 103 atoms): 203 to 1,307 s each on 16 vCPUs (AMD EPYC, Intel Xeon).", "r²SCAN response to a field in VASP, 4 runs (97 to 103 atoms): 644 to 1,363 s each on 16 vCPUs (AMD EPYC, Intel Xeon).", "r²SCAN response to a field in VASP (again, by damped steps, as the Born charges had missed their sum rule), 2 runs (100 atoms): 1,766 to 3,123 s each on 16 vCPUs (AMD EPYC, Intel Xeon).", "r²SCAN+rVV10 force constants in VASP, 4 runs (97 to 103 atoms): 471 to 812 s each on 16 vCPUs (AMD EPYC, Intel Xeon).", "r²SCAN+rVV10 elastic constants in VASP, 6 runs (97 to 103 atoms): 648 to 3,779 s each on 16 vCPUs (AMD EPYC, Intel Xeon).", "HSE06 levels in VASP, 4 runs (97 to 103 atoms): 81 to 211 s each on 16 vCPUs (AMD EPYC, Intel Xeon).", "r²SCAN optical spectrum in VASP, 4 runs (97 to 103 atoms): 401 to 649 s each on 16 vCPUs (AMD EPYC, Intel Xeon)."]}